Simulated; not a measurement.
{"formula": "Cs2InPuBr6", "space_group": "P2_1/c", "property": "altermagnetism and spin splitting", "method": {"name": "r²SCAN+U (U = 1 eV on Pu)", "program": "dft", "known_error": "Its classing of a given order agreed with a second analysis for all 137 antiferromagnets in our tests, so it is as sure as the calculated order and structure."}, "notes": ["These values belong to the calculated collinear order, which may well not be the real one, and another order would have others.", "The values leave out spin–orbit coupling.", "The remaining notes are on the crystal's structure and ground state.", "The moments on plutonium are the spins alone, without the orbital moment, which opposes the spin and is usually as large or larger. The real moments on plutonium, and their order, may be quite different, or they may vanish. With five 5f electrons plutonium's real moment is about 1 μB at most, and with six it is zero, so a larger spin here doesn't mean a larger real moment.", "r²SCAN+U can choose the wrong magnetic order, or give one to a crystal that really has none."], "caution": "The crystal's structure or ground state is in some doubt; see the notes after the results.", "structure": {"cell": {"a": 8.06, "b": 8.698, "c": 14.261, "beta": 123.56}, "sites": [["Cs", "4e", 0.2249, 0.073, 0.7515], ["In", "2a", 0, 0, 0], ["Pu", "2d", 0.5, 0, 0.5], ["Br", "4e", 0.1642, 0.1802, 0.4606], ["Br", "4e", 0.284, 0.7167, 0.4602], ["Br", "4e", 0.3429, 0.0166, 0.2638]], "relaxed_in": "r²SCAN+U (U = 1 eV on Pu)", "starting_structure": "a calculated one from the Alexandria database"}, "values": {"is_altermagnet": false, "largest_spin_moment_within_a_sphere_μB": 4.81, "best_other_order_less_best_altermagnet_meV_per_magnetic_atom": -1.5}, "ground_state": {"method": "r²SCAN+U", "program": "dft", "energy_above_hull_meV_per_atom": 9, "magnetic_order": "antiferromagnetic", "kind_of_order_is_decided_in_this_method": false}, "notes_on_the_results": {"notes": ["In the calculated order, spins are opposed in all of the Pu–Pu pairs at 8.06 Å and in all at 8.35 Å. The real crystal's pattern can be another.", "It isn't an altermagnet, since a translation takes one spin's atoms to the other's, which makes the two spins' bands the same at every k-point. Of the orders that were searched, the best altermagnet lies 1.5 meV per Pu higher. That compares the best order of each sort on the structure and k-points of the search's rougher runs, and so leaves out what each gains by relaxing.", "The remaining notes are on the crystal's structure and ground state.", "The magnetic order is undecided, since the lowest states are too close to rank with confidence. The spins lie 8.1 Å or more apart and hardly couple, so they would be paramagnetic at all but the lowest temperatures.", "The gap depends on the order: in r²SCAN+U and on the same k-points, another state, with a net moment of 5.0 μB per formula unit, has a gap that is 0.14 eV narrower."]}}